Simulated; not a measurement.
{"formula": "MgZn2Te3", "space_group": "Cc", "property": "band gap's change with temperature", "method": {"name": "the non-adiabatic theory of Allen, Heine and Cardona, with r²SCAN's electrons and harmonic phonons from displaced atoms in a supercell, and a learned potential's thermal expansion", "program": "VASP 6.6.1, with our DFT code for the Born charges, the electronic permittivity and the expansion's effect on the gap; UPET 0.3.1 for the learned potentials; phonopy 4.13.0 to test the phonons; and our own scripts for the force constants, the longest polar waves, Fröhlich's estimate and the expansion", "known_error": "In our tests on tetrahedral group IV, III–V and II–VI semiconductors, 12 slopes near 300 K were typically 12% off measurement, mostly too gentle, and 15 zero-point shifts 40% off (most against the values in Miglio et al., arXiv:2011.12765), mostly too large in size, but other crystals may err far more: in LiH the method missed nearly all of the gap's measured fall from 0 to 300 K."}, "notes": ["Each shift, and each change of the cell, is from the static crystal, whose atoms are at rest. A band edge's shift is positive upward in energy. The edges' wave vectors are the ground state's, and a real or warm crystal may order its valleys otherwise. Excitons, spin–orbit coupling and the phonons' anharmonicity are left out.", "The thermal expansion is by the quasi-harmonic approximation to first order, in the learned potential PET-OMAD, on a structure that the potential relaxed and DFT didn't. Its strains are put on the cell that is given, and DFT gives their effect on the gap.", "Such potentials' expansions are typically 10 to 20% off measurement, and sometimes far more, and they often err on which axis expands more.", "The phonons were calculated in one supercell, of 96 atoms and with one wave vector for its electrons, and interpolated to a mesh of 10×10×10, with a correction for longer polar waves.", "The interpolation has the atoms' dipoles but not their quadrupoles, which overstates the piezoelectric coupling to sound, and can steepen the gap's fall by a few hundredths of a meV/K.", "With Te, spin–orbit coupling can change an edge and its shift.", "The vibrations are calculated without rVV10, in the cell that was relaxed with it.", "Fröhlich's binding, αħω, is what the field of the polar phonons alone would give a carrier at its band edge, and is only for comparison. Its mass is the square of the mean of √m over directions and over the edge's bands, a polar phonon's energy from the edge.", "The gap at 300 K is the ground state's gap without spin–orbit coupling plus the shift, so it has that gap's error.", "The remaining notes are on the crystal's structure and ground state.", "The gap in r²SCAN+rVV10 is typically 20 to 30% too narrow, by our tests.", "With spin–orbit coupling a gap in r²SCAN+rVV10 is usually too narrow, so it needn't be nearer the real one than the gap without."], "structure": {"cell": {"a": 7.594, "b": 13.187, "c": 7.57, "beta": 109.24}, "sites": [["Mg", "4a", 0, 0.0854, 0], ["Zn", "4a", 0.0005, 0.2537, 0.4993], ["Zn", "4a", 0.0011, 0.417, -0.0005], ["Te", "4a", 0.3681, 0.4094, 0.1139], ["Te", "4a", 0.3702, 0.2424, 0.6284], ["Te", "4a", 0.3875, 0.082, 0.1295]], "relaxed_in": "r²SCAN+rVV10", "starting_structure": "a calculated one from the Alexandria database"}, "values": {"slope_at_300_K_meV_per_K": -0.57, "zero_point_shift_meV": -79, "shift_at_300_K_meV": -208, "change_from_0_to_300_K_meV": -129, "band_gap_at_300_K_in_r²SCAN+rVV10_eV": 1.97, "by_vibrations_at_a_fixed_lattice": {"slope_at_300_K_meV_per_K": -0.44, "zero_point_shift_meV": -58, "shift_at_300_K_meV": -164}, "by_thermal_expansion": {"slope_at_300_K_meV_per_K": -0.12, "zero_point_shift_meV": -21, "shift_at_300_K_meV": -44}, "valence_edge_at_a_fixed_lattice": {"at": "Γ", "slope_at_300_K_meV_per_K": 0.21, "zero_point_shift_meV": 32, "shift_at_300_K_meV": 81}, "conduction_edge_at_a_fixed_lattice": {"at": "Γ", "slope_at_300_K_meV_per_K": -0.23, "zero_point_shift_meV": -26, "shift_at_300_K_meV": -83}, "frohlich_coupling": {"hole": 0.68, "electron": 0.34}, "frohlich_binding_meV": {"hole": 19, "electron": 10}, "frohlich_mass_m_e": {"hole": 0.58, "electron": 0.15}, "mean_electronic_permittivity": 6.7, "mean_static_permittivity": 9.2, "mean_polar_phonon_meV": 28, "mean_phonon_meV": 17, "rms_displacement_along_one_axis_pm": {"Mg": {"0 K": 6.2, "300 K": 13.0}, "Zn": {"0 K": 5.1, "300 K": 12.9}, "Te": {"0 K": 4.1, "300 K": 11.2}}, "volume_change_in_a_learned_potential_percent": {"0 K": 0.44, "300 K": 0.91}, "axes_change_at_300_K_in_a_learned_potential_percent": {"a": 0.33, "b": 0.29, "c": 0.29}}, "ground_state": {"method": "r²SCAN+rVV10", "program": "our DFT code", "energy_above_hull_meV_per_atom": 15, "band_gap_eV": 2.17, "band_gap_with_spin_orbit_eV": 1.92, "magnetic_order": "none"}, "notes_on_the_results": {"notes": ["A second learned potential, PET-MAD, gives its own expansion, likewise of a structure that it relaxed, which moves the gap by −20 meV at 0 K and −41 meV at 300 K, with a slope of −0.130 meV/K.", "Halving that mesh moves the shifts at 0 and 300 K by 15 and 8 meV, and the slope by 0.03 meV/K.", "In VASP's runs for the vibrations, the gap between the wave vectors of the ground state's edges is 2.21 eV before any shift."]}, "run_times": {"this_property": ["Our DFT code, r²SCAN single point (12 atoms, 36 k-points): 13 s on 4 vCPUs (AMD EPYC).", "Our DFT code, r²SCAN DFPT permittivity and Born charges with their ground state (12 atoms, 36 k-points, 108-point k-mesh for the density and further k-points of its own for the field's response): 10 min on 4 vCPUs (Intel Xeon 6975P-C).", "The learned potential PET-OMAD, relaxation, and quasi-harmonic phonons in supercells (12-atom unit cell): 2.0 min on 4 vCPUs (AMD EPYC).", "Our DFT code, r²SCAN+rVV10 single point, 7 runs (12 atoms, 5×5×5 k-mesh): 8 to 15 s each on 16 vCPUs (AMD EPYC), summing to 89 s.", "Our DFT code, r²SCAN+rVV10 single point with band energies, 7 runs (12 atoms, 3×3×3 k-mesh, bands at 43 k-points): 10 to 14 s each on 16 vCPUs (AMD EPYC), summing to 84 s.", "The learned potential PET-MAD, relaxation, and quasi-harmonic phonons in supercells (12-atom unit cell): 2.8 min on 4 vCPUs (AMD EPYC)."]}}